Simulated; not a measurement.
{"formula": "InAl3P4", "space_group": "P-43m", "property": "a dopant's or impurity's charge states, levels and formation energy", "of": {"defect": "Ba on Al's site"}, "series": ["Guests on Al's site in InAl3P4 (P-43m)", "Ba on Al's site in different crystals"], "results": {"r²SCAN": {"method": {"name": "r²SCAN supercell at one k-point, searched from several starting structures in PBEsol, corrected for its size, and set against HSE06's band edges, with the energies of the states that are stable or nearly so from a larger supercell of 96 atoms", "program": "VASP 6.6.1 for the supercells and the alignment of the band edges, and our DFT code for the host's permittivities, gap in HSE06 and competing phases, with our own scripts for the search, the relaxations and the size correction", "known_error": "As it's run here, 23 levels of single acceptors were 0.20 eV from measured ones on average, or 48% of their mean depth, and mostly too deep. It gave no value for 1 more, which may be the harder ones. The tests of the method as it's run here weren't blind: the calculation, and our rules for which values count, were refined after results on those cases had been seen, though nothing was fitted to them. With earlier builds and no larger supercell, a blind test missed our pass mark on 15 acceptors, whose depths were 0.20 eV from measured ones on average (75% of the mean depth), and mostly too large. Localised holes have come out as much as 0.8 eV too deep, which for Zn in Ga₂O₃ was 108% of the measured depth. Formation energies were checked only for 8 interstitial 3d metals in Si, and were 0.43 eV (16%) from measured ones on average, and mostly too low.", "formation_energies": "They are VASP's, all shifted by under 0.01 eV, which is our DFT code's difference from it on single points at a charge of −1, each with its own elements. That is because VASP's PAW files here are lighter."}, "values": {"host_band_gap_in_HSE06_eV": 2.4, "stable_charges": [2, 1, 0, -1], "transition_levels": [{"charges": "+2/+1", "above_valence_band_eV": 0.32, "below_conduction_band_eV": 2.09}, {"charges": "+1/0", "above_valence_band_eV": null, "below_conduction_band_eV": null}, {"charges": "0/-1", "rests_on": "the carrier's orbital in the distorted cell without it, which avoids self-interaction", "above_valence_band_eV": 1.08, "below_conduction_band_eV": 1.32, "kind": "hole localised at the defect"}], "formation_energy_with_fermi_level_at_valence_band_top_eV": {"+3": 3.21, "+2": 2.79, "+1": 3.11, "0": 3.46, "-1": 4.53}, "formation_energy_with_fermi_level_in_mid_gap_eV": 3.33, "growth_for_these_energies": {"favours_the_defect": "most", "chemical_potentials_from_elements_at_0_K_eV": {"Ba": -2.41, "Al": -1.19}, "in_equilibrium_with": ["the phases into which the crystal would decompose, in its place", "solid AlP from the Materials Project", "solid BaP₃ from the Materials Project", "solid Ba₃Al₃P₅ from the Materials Project"]}, "unpaired_electrons": {"+2": 1, "+1": null, "0": 1, "-1": 0}}, "bader_charges": {"method": "Bader's partition of r²SCAN's density in our DFT code, on VASP's structures and spins, in units of e. They are usually much smaller than formal charges.", "by_the_cell's_charge": {"+2": {"guest": 1.39, "atom_that_it_replaces": 2.2, "nearest_neighbours": [{"element": "In", "count": 1, "mean_charge": 0.92, "in_the_perfect_crystal": 0.95}, {"element": "Al", "count": 1, "mean_charge": 2.18, "in_the_perfect_crystal": 2.2}, {"element": "P", "count": 4, "mean_charge": -1.53, "in_the_perfect_crystal": -1.89}]}, "+1": {"guest": 1.35, "atom_that_it_replaces": 2.2, "nearest_neighbours": [{"element": "P", "count": 4, "mean_charge": -1.58, "in_the_perfect_crystal": -1.89}]}, "−1": {"guest": 1.31, "atom_that_it_replaces": 2.2, "nearest_neighbours": [{"element": "P", "count": 4, "mean_charge": -1.81, "in_the_perfect_crystal": -1.89}]}}}, "second_code": {"method": "Our DFT code repeated the stable states in r²SCAN as single points on VASP's structures and spins, with its own PAW files and its own energies of the elements. It then searched each for a lower electronic state, with the spin free and the atoms held. The structures, the band edges, any change in a larger supercell and any hydrogen-like estimate are taken from the first calculation, so those aren't checked. For a localised carrier only the closed shell at its structure was repeated, since its energy is taken from that.", "levels_above_valence_band": {"(+2/+1)": {"VASP_eV": 0.32, "dft_eV": 0.33, "difference_as_percent_of_the_gap": 0.5}, "(0/−1)": {"VASP_eV": 1.08, "dft_eV": 1.07, "difference_as_percent_of_the_gap": -0.4}}, "formation_energy_from_the_elements_in_mid_gap": {"VASP_eV": 2.1, "dft_eV": 2.11, "difference_as_percent": 0.2}, "search_by_charge": {"+2": "It found no state more than 0.05 eV lower.", "+1": "It found no state more than 0.05 eV lower.", "−1": "It found no state more than 0.05 eV lower."}}}, "HSE06": {"method": {"name": "HSE06 supercell at one k-point, with the atoms relaxed from where r²SCAN left them after a search in PBEsol, and corrected for its size, with r²SCAN's changes of energy in a larger supercell of 96 atoms", "program": "Our DFT code, after the semilocal runs in VASP 6.6.1, with our own scripts for the search, the relaxations and the size correction", "known_error": "As it's run here, 22 levels of single acceptors were 0.12 eV from measured ones on average, or 29% of their mean depth. It gave no value for 2 more, which may be the harder ones. The tests of the method as it's run here weren't blind: the calculation, and our rules for which values count, were refined after results on those cases had been seen, though nothing was fitted to them. It usually binds a localised hole less deeply than the study in r²SCAN does."}, "values": {"host_band_gap_eV": 2.4, "stable_charges": [2, 0, -1], "further_charges_may_be_stable": true, "transition_levels": [{"charges": "+2/0", "above_valence_band_eV": 0.33, "below_conduction_band_eV": 2.07}, {"charges": "0/-1", "above_valence_band_eV": 0.92, "below_conduction_band_eV": 1.48}], "capture_of_a_carrier": {"charge_before": 0, "captures": "electron", "zero_phonon_line_eV": 1.48, "relaxation_energy_eV": 0.29, "mean_phonon_energy_meV": 26, "huang_rhys_factor": null, "classical_barrier_to_nonradiative_capture_eV": 1.26, "emission_peak_if_radiative_eV": 1.2, "emission_width_at_300_K_eV": 0.3}}}, "DD-RSH-CAM": {"method": {"name": "DD-RSH-CAM supercell at one k-point, with the atoms relaxed from where r²SCAN left them after a search in PBEsol, and corrected for its size, with r²SCAN's changes of energy in a larger supercell of 96 atoms", "program": "Our DFT code, after the semilocal runs in VASP 6.6.1, with our own scripts for the search, the relaxations and the size correction", "known_error": "As it's run here, 20 levels of single acceptors were 0.53 eV from measured ones on average, or 122% of their mean depth, and mostly too deep. We count that as a miss. It gave no value for 4 more, which may be the harder ones. The tests of the method as it's run here weren't blind: the calculation, and our rules for which values count, were refined after results on those cases had been seen, though nothing was fitted to them. Localised holes have come out over 1 eV too deep, which for Li in MgO is over 150% of the measured depth."}, "values": {"host_band_gap_eV": 2.55, "stable_charges": [2, 1, 0, -1], "transition_levels": [{"charges": "+2/+1", "above_valence_band_eV": 0.42, "below_conduction_band_eV": 2.13}, {"charges": "+1/0", "above_valence_band_eV": 0.43, "below_conduction_band_eV": 2.12}, {"charges": "0/-1", "above_valence_band_eV": 1.05, "below_conduction_band_eV": 1.5}], "capture_of_a_carrier": {"charge_before": 0, "captures": "electron", "zero_phonon_line_eV": 1.5, "relaxation_energy_eV": 0.28, "mean_phonon_energy_meV": 26, "huang_rhys_factor": null, "classical_barrier_to_nonradiative_capture_eV": 1.33, "emission_peak_if_radiative_eV": 1.22, "emission_width_at_300_K_eV": 0.29}}}}, "formation_energy_from_the_elements_in_mid_gap": {"about": "The guest comes from its element at 0 K, and any atom that it replaces returns to its own, so no compound limits their chemical potentials. The Fermi level is in the middle of HSE06's gap, and each method has its own lowest charge there. The elements have r²SCAN's structures and magnetic orders in each method, but for weak moments and moves worth under 0.05 eV, and any change that r²SCAN found in a larger supercell is added in each. Unless it's noted otherwise, the r²SCAN and rev-vdW-DF2 values are VASP's, shifted by our DFT code's difference from it on single points in r²SCAN. The HSE06 value comes from the same code and supercells as its levels, with no dispersion forces. The rev-vdW-DF2 value comes from single points in VASP on r²SCAN's structures and spins, at each charge within 0.5 eV of the lowest in r²SCAN. HSE06's and rev-vdW-DF2's formation energies haven't been checked against measurements.", "r²SCAN": {"program": "VASP, shifted towards our DFT code", "charge": -1, "energy_eV": 2.11}, "HSE06": {"program": "our DFT code", "charge": -1, "energy_eV": 2.15, "by_charge_with_fermi_level_at_valence_band_top_eV": {"+2": 1.76, "0": 2.43, "−1": 3.35}}, "rev-vdW-DF2": {"program": "VASP, shifted towards our DFT code", "charge": -1, "energy_eV": 2.08}, "agreement": {"on_the_sign": "they agree", "spread_eV": 0.07, "spread_as_percent_of_the_mean_size": 3}}, "explaining_quantities": {"about": "These are for the first supercell, and the charges that came out stable, except those whose energy is only an estimate. Each functional relaxes from the last one's structure, and stops once it's predicted to gain under 8 meV more (16 in r²SCAN, after its first step), so distances may be a few hundredths of an Å off its own minimum, or still the last one's. One k-point can split bonds that should be equal, by as much as 6% for a soft centre in a narrow gap, and so a splitting of that size doesn't show a real distortion. A guest's move off its site may be false too. Orbitals are Kohn–Sham ones at the supercell's one k-point, which misses the band edges, and count from that functional's own valence-band top with no correction for the cell's charge, so they aren't transition levels. The nearest atoms needn't all be bonded.", "host_band_edges_on_r²SCAN's_structure_with_the_mean_potentials_aligned": {"r²SCAN": {"valence_band_top_eV": 0.0, "conduction_band_bottom_eV": 2.06}, "HSE06": {"valence_band_top_eV": -0.28, "conduction_band_bottom_eV": 2.12}}, "host_static_permittivity_in_r²SCAN_principal_values": [10.2, 10.2, 10.2], "r²SCAN": {"moments_and_shares": "within VASP's atomic spheres", "nearest_atoms_of_the_replaced_atom_Å": {"P": [2.38, 2.38, 2.38, 2.38]}, "by_charge": {"+2": {"nearest_atoms_Å": {"P": [2.98, 3.02, 3.03, 3.06], "In": [3.55], "Al": [3.59]}, "guest_off_its_site_Å": 0.81, "largest_move_of_a_host_atom_Å": 1.23, "the_cell's_moment_μB": 1, "moment_on_the_guest_μB": 0.02, "highest_filled_orbital": {"eV": -0.19, "percent_on_the_guest": 4}, "lowest_empty_orbital": {"eV": 0.53, "percent_on_the_guest": 7}}, "+1": {"is_settled": false, "nearest_atoms_Å": {"P": [2.91, 2.94, 2.95, 3.07], "Al": [3.6, 3.62]}, "guest_off_its_site_Å": 0.67, "largest_move_of_a_host_atom_Å": 0.83, "the_cell's_moment_μB": 2, "moment_on_the_guest_μB": 0.07, "highest_filled_orbital": {"eV": -0.03, "percent_on_the_guest": 7}, "lowest_empty_orbital": {"eV": 0.35, "percent_on_the_guest": 8}}, "0": {"nearest_atoms_Å": {"P": [2.86, 2.88, 2.97, 3.0]}, "guest_off_its_site_Å": 0.64, "largest_move_of_a_host_atom_Å": 0.83, "percent_of_the_trapped_carrier_on_the_guest": 11}, "-1": {"nearest_atoms_Å": {"P": [2.91, 2.92, 2.94, 3.01]}, "guest_off_its_site_Å": 0.46, "largest_move_of_a_host_atom_Å": 0.85, "the_cell's_moment_μB": 0, "highest_filled_orbital": {"eV": 0.45, "percent_on_the_guest": 10}, "lowest_empty_orbital": {"eV": 2.39, "percent_on_the_guest": 3}}}}, "HSE06": {"moments_and_shares": "Hirshfeld's and Voronoi's, in our DFT code", "nearest_atoms_of_the_replaced_atom_Å": {"P": [2.38, 2.38, 2.38, 2.39]}, "by_charge": {"+2": {"nearest_atoms_Å": {"P": [2.97, 3.0, 3.01, 3.03], "In": [3.56], "Al": [3.59]}, "guest_off_its_site_Å": 0.8, "largest_move_of_a_host_atom_Å": 1.21, "the_cell's_moment_μB": 1, "moment_on_the_guest_μB": 0.09, "highest_filled_orbital": {"eV": -0.27, "percent_on_the_guest": 4}, "lowest_empty_orbital": {"eV": 0.89, "percent_on_the_guest": 7}}, "0": {"nearest_atoms_Å": {"P": [2.88, 2.88, 3.0, 3.02]}, "guest_off_its_site_Å": 0.74, "largest_move_of_a_host_atom_Å": 0.91, "the_cell's_moment_μB": 1, "moment_on_the_guest_μB": 0.09, "highest_filled_orbital": {"eV": 0.19, "percent_on_the_guest": 8}, "lowest_empty_orbital": {"eV": 1.0, "percent_on_the_guest": 8}}, "-1": {"nearest_atoms_Å": {"P": [2.91, 2.91, 2.92, 2.97]}, "guest_off_its_site_Å": 0.4, "largest_move_of_a_host_atom_Å": 0.81, "the_cell's_moment_μB": 0, "highest_filled_orbital": {"eV": 0.36, "percent_on_the_guest": 8}, "lowest_empty_orbital": {"eV": 2.77, "percent_on_the_guest": 2}}}}, "DD-RSH-CAM": {"moments_and_shares": "Hirshfeld's and Voronoi's, in our DFT code", "nearest_atoms_of_the_replaced_atom_Å": {"P": [2.38, 2.38, 2.38, 2.38]}, "by_charge": {"+2": {"nearest_atoms_Å": {"P": [2.97, 3.0, 3.01, 3.03], "In": [3.55], "Al": [3.58]}, "guest_off_its_site_Å": 0.81, "largest_move_of_a_host_atom_Å": 1.22, "the_cell's_moment_μB": 1, "moment_on_the_guest_μB": 0.09, "highest_filled_orbital": {"eV": -0.27, "percent_on_the_guest": 4}, "lowest_empty_orbital": {"eV": 1.09, "percent_on_the_guest": 7}}, "+1": {"nearest_atoms_Å": {"P": [2.9, 2.91, 3.01, 3.02]}, "guest_off_its_site_Å": 0.81, "largest_move_of_a_host_atom_Å": 0.95, "the_cell's_moment_μB": 0, "highest_filled_orbital": {"eV": -0.15, "percent_on_the_guest": 5}, "lowest_empty_orbital": {"eV": 1.08, "percent_on_the_guest": 8}}, "0": {"nearest_atoms_Å": {"P": [2.88, 2.88, 3.0, 3.02]}, "guest_off_its_site_Å": 0.75, "largest_move_of_a_host_atom_Å": 0.93, "the_cell's_moment_μB": 1, "moment_on_the_guest_μB": 0.09, "highest_filled_orbital": {"eV": 0.18, "percent_on_the_guest": 8}, "lowest_empty_orbital": {"eV": 1.23, "percent_on_the_guest": 8}}, "-1": {"nearest_atoms_Å": {"P": [2.91, 2.91, 2.92, 2.97]}, "guest_off_its_site_Å": 0.41, "largest_move_of_a_host_atom_Å": 0.82, "the_cell's_moment_μB": 0, "highest_filled_orbital": {"eV": 0.37, "percent_on_the_guest": 8}, "lowest_empty_orbital": {"eV": 2.93, "percent_on_the_guest": 2}}}}}, "structure": {"host": {"relaxed_in": "r²SCAN", "relaxed_by": "our DFT code", "cell": {"a": 5.579}, "sites": [["In", "1a", 0, 0, 0], ["Al", "3c", 0, 0.5, 0.5], ["P", "4e", 0.261, 0.261, 0.261]], "starting_structure": "an ordered model of a disordered alloy, made by putting other elements into a structure from the Materials Project or the Crystallography Open Database and relaxing it with the learned potential PET-OMat"}, "defect_in_r²SCAN": {"supercell_vectors_Å": [[-5.579, -5.579, 5.579], [-5.579, 5.579, 5.579], [-5.579, 0.0, -11.159]], "the_16_nearest_atoms_from_the_guest_by_charge_Å": {"+2": [["P", 2.03, 1.06, 1.9], ["P", 1.31, -2.16, -1.66], ["P", -1.8, -2.17, 1.1], ["P", -2.12, 0.96, -1.99], ["In", -0.2, 2.22, 2.76], ["Al", 2.82, 2.22, -0.16], ["In", -0.17, 2.12, -3.14], ["Al", -3.15, 2.13, -0.2], ["Al", 2.63, -1.1, 2.59], ["P", 1.23, 3.43, -1.49], ["P", -1.62, 3.45, 1.06], ["Al", -3.05, -0.84, 2.53], ["Al", 2.6, -0.82, -3.03], ["P", 3.84, 0.6, -1.54], ["P", -1.66, 0.55, 3.9], ["In", -0.31, -3.58, 2.48]], "+1, not settled": [["P", 2.29, 1.26, 1.27], ["P", -1.39, -2.12, 1.49], ["P", -1.44, 1.48, -2.1], ["P", 2.02, -1.67, -1.6], ["Al", -2.43, -0.32, 2.63], ["Al", -2.44, 2.65, -0.29], ["In", 0.59, 2.56, 2.56], ["P", -3.59, 1.03, 1.03], ["Al", -2.39, -3.24, -0.31], ["Al", -2.41, -0.34, -3.23], ["In", 0.57, 2.54, -3.16], ["P", -0.92, 1.01, 3.88], ["In", 0.63, -3.19, 2.55], ["P", -0.95, 3.91, 1.06], ["P", -3.58, -1.63, -1.61], ["Al", 3.42, -0.3, 2.54]], "0": [["P", -1.87, -1.85, 1.12], ["P", 2.02, 1.75, 1.06], ["P", -1.55, 1.42, -2.1], ["P", 1.64, -1.46, -2.03], ["Al", -2.87, -0.04, 2.24], ["In", 0.11, 2.91, 2.23], ["In", 0.12, -2.95, 2.23], ["Al", 3.04, 0.0, 2.23], ["P", -1.32, 1.26, 3.52], ["Al", -2.76, 2.8, -0.69], ["P", 1.57, -1.35, 3.55], ["Al", 2.94, -2.85, -0.71], ["Al", -2.87, -2.96, -0.66], ["Al", 3.02, 2.9, -0.66], ["P", -4.04, 1.31, 0.68], ["In", 0.05, 2.75, -3.42]], "-1": [["P", -1.58, 1.56, -1.88], ["P", -1.43, -1.97, 1.62], ["P", 2.17, 1.3, 1.5], ["P", 1.99, -1.71, -1.46], ["Al", -2.53, 2.68, -0.1], ["Al", -2.52, -0.31, 2.79], ["In", 0.46, 2.59, 2.76], ["Al", -2.53, -0.22, -2.96], ["In", 0.4, 2.61, -2.92], ["Al", -2.51, -3.15, -0.02], ["P", -3.72, 1.08, 1.23], ["Al", 3.28, 2.6, -0.03], ["In", 0.42, -3.11, 2.77], ["In", 0.43, -3.05, -2.84], ["P", -3.72, -1.58, -1.39], ["Al", 3.22, -0.3, -2.82]]}}}, "notes": {"on all the methods": ["Charges from +3 to −1 were calculated, in a supercell of 48 atoms whose images lie 9.7 Å apart. There, at one mean-value k-point, away from Γ, VASP relaxed 73 defect structures with PBEsol, and then, with r²SCAN, the best at each charge that the defect held. A relaxation stops, often at its first step in the second functional, once it is predicted to gain under 4 meV more in the first or 8 meV in the second (16 after its first step), and that gain is counted. One that runs out of steps may have up to 50 meV left. The size correction (after Kumagai and Oba) uses a static permittivity of 10.2. Of the structures in PBEsol, 40 began from random distortions, at charges of +2, +1, 0 and −1. Where PBEsol left other forms near the best there, the lowest few were relaxed in r²SCAN too. Last, eight in PBEsol began from the best structure of a nearby charge. That stage, with its finds carried to nearby charges, lowered the first supercell's own state by 0.98 eV at +3 and 0.36 eV at +2. Since the first supercell's size can decide between close structures, five more of them, at charges of +1, 0 and −1, were relaxed in r²SCAN in a larger one too. No clearly lower state came of that.", "Only the nearest neighbours are listed, so longer bonds may be left out.", "Every value leaves out spin–orbit coupling, which in r²SCAN narrows the host's gap by 0.04 eV (2%).", "The host was relaxed with its symmetry kept. On a coarser k-mesh that both codes took, VASP's gap with the supercell's PAW files differs from our DFT code's in HSE06 by +0.001 eV (+0.1%), and in DD-RSH-CAM by +0.004 eV (+0.1%).", "DD-RSH-CAM's share of exact exchange comes from the electronic permittivity in r²SCAN, and wasn't made self-consistent. Fitted to the screening in the random-phase approximation on r²SCAN's bands, its inverse range is 1.23 Å⁻¹.", "The search can still miss a lower structure. In 91 settled defects of a random sample, twelve further random starting structures at each charge that they held lowered the least energy at some Fermi level by over 0.1 eV in 11, in r²SCAN's first supercell. The median of those falls was 0.4 eV (17% of the gap), and the largest 1.9 eV. Counting unstable charges too, 27 of 424 states fell by over 0.1 eV. This record's values include no such further random structures.", "At a charge of +2, the stage with random starts replaced the search's earlier state, for a gain of under 0.5 eV. That earlier state didn't go on to any larger supercell or hybrid, where it could be the lower. ", "To scale any error here, 0.1 eV is 4.2% of this crystal's gap in HSE06. The tests and other runs of ours that the methods' notes cite mostly used earlier builds of the programs."], "on r²SCAN": ["At a charge of +1, HSE06's search found another spin lower, by up to 0.22 eV. That may not have been run or counted in r²SCAN, so its energy there may be too high, and a level wrong or missing.", "Aligned by the mean electrostatic potential, HSE06's valence-band top lies 0.28 eV below r²SCAN's, and its conduction-band bottom 0.06 eV above r²SCAN's, whose gap is 2.06 eV with the supercell's settings. Unless it is said below, a deep level stays put while those edges move, so its depth changes by that edge's shift.", "With r²SCAN, VASP also relaxed the states that are stable or nearly so in a larger supercell, of 96 atoms whose images lie 13.7 Å apart, and corrected them likewise. That changed their energies by +0.02 eV at +2, +0.01 eV at +1, +0.10 eV at 0, 0.00 eV at 0 with the hole trapped and +0.15 eV at −1. The results include those changes, while the structures are the first cell's. Any other charge takes the change of the nearest one that was repeated without a trapped carrier. Counting from the valence-band top, the first cell alone gave (+2/+1) at 0.32 eV; (+1/0) unsettled at 0.37 eV; (0/−1) at 0.93 eV. A still larger cell might move (0/−1) and the formation energy by up to as much again, either way.", "The level (+1/0) isn't settled, since if the localised hole comes out too deep, it comes out too near the valence band. The crossing (+1/−1) doesn't depend on that, and lies 0.71 eV above the valence-band top. At the level (0/−1) the hole is localised on and around one P (one with 2 Al, 1 Ba and 1 In neighbours). Its energy is taken from the orbital that it empties, in the distorted cell with that orbital filled, since r²SCAN would spread it out, and moves with the valence-band top from r²SCAN to HSE06.", "At a charge of −1, it has 4 P at 2.91 to 3.01 Å, where Al had 4 P at 2.38 Å, and lies 0.5 Å off the site, and one P atom has moved 0.9 Å away from the defect's site. At a charge of +1, with two unpaired electrons and 54% of the atoms' spin on two P, it has 4 P at 2.91 to 3.07 Å, where Al had 4 P at 2.38 Å, and lies 0.7 Å off the site, and 2 P atoms have moved 0.8 Å away from the defect's site. At a charge of +2, with one unpaired electron and 63% of the atoms' spin on one P, it has 4 P at 2.98 to 3.06 Å, 1 In at 3.55 Å and 1 Al at 3.59 Å, where Al had 4 P at 2.38 Å, and lies 0.8 Å off the site, and one P atom has moved 1.2 Å away from the defect's site, and two P have formed a bond of 2.23 Å. At a charge of 0 the defect has the localised hole. 36% of its orbital is on one P, with 25% on another P and 11% on one Ba, up to 5.3 Å away. The first P's 2 bonds to Al, of 2.29 Å, lengthen by 0.04 Å, its bond to In, of 2.47 Å, lengthens by 0.07 Å, and its bond to Ba, of 2.92 Å, shortens by 0.06 Å. The P moves 0.20 Å relative to those neighbours.", "These energies put the crystal 12 meV per atom above its competing phases of other formulas, which is within the functional's error, so it is taken as level with them, which narrows the chemical potentials' range or fixes them.", "That relaxation includes its change of −0.07 eV from the first supercell to the larger one in r²SCAN, since that cell changed the two charges' energies unequally. Of the first supercell's 0.29 eV, 0.06 eV is the correction for the cell's size, mostly for the ions' polarisation beyond it. The motion and its forces are only those within the cell. By the forces that set off that motion, the phonons' mean energy is 26 meV. That makes the band 0.18 eV wide at half its height in the cold, and 0.26 eV at 300 K. The two states' parabolas cross 1.4 eV up, which is the classical barrier to capture without light. Any error in HSE06's gap passes into these energies. Stiff modes rule the phonons' mean energy, and far softer ones the atoms' motion, so that Huang–Rhys factor can't be trusted. In our tests of an earlier version of this method in GaN, emission peaks were 0.15 to 0.9 eV too low, or 4 to 26% of its gap.", "The spin isn't settled, since in the first supercell, with no unpaired electrons the charge of +1 lies only about 0.06 eV higher than with two.", "These numbers aren't settled, and are only for information. Counted from the valence-band top, the runs put the level (+1/0) at 0.35 eV.", "The supercell's shape and volume were held, and the strain around this Ba reaches its images, so the formation energies may be too high or too low.", "The size correction reaches 1.7 eV in the first supercell, so the energy at a charge of +3 is less sure. The charge +1 is stable by only 0.01 eV, which is within this method's error, so it may not be stable at all. HSE06 often makes so wide a gap too narrow, by a few tenths of an eV or, in the widest, by over 2 eV, so levels may lie further from one edge or both than is given, and one just inside the true gap may be missed. The edges' error also passes into the formation energies of charged states, and of those with a shallow or localised carrier.", "The chemical potentials rest on energies at 0 K in r²SCAN, by our DFT code, of the elements, the host and any competing phases, each relaxed within its symmetry and searched for lower magnetic states in small cells. Those phases were picked from lists of known and predicted crystals by earlier calculations and learned potentials' estimates, so one may have been missed. Unmeasured cells that seem to be only the host with a little of the guest weren't counted."], "on HSE06": ["Our DFT code then relaxed the perfect cell and seven of the defect's structures in HSE06, on the same lattice. The perfect cell's atoms moved by up to 0.01 Å, which gained 0.00 eV, and the defect's structures were given the same moves beforehand. The valence-band top and the gap of 2.40 eV are HSE06's by our DFT code for the crystal's own cell, whose atoms were relaxed likewise, but on a k-mesh and with its symmetry kept. That hardly changed the gap.", "At each structure's end our DFT code searched for a lower electronic state, with the net spin free. The atoms were held in that search, so it can miss a state that is lower only once they have moved. At a charge of +1 the state that counts is that search's, with opposed moments and no net spin, and lies 0.22 eV below the state with no net spin from which the search began, which is part of its gain on relaxing.", "With r²SCAN, VASP also relaxed the states that are stable or nearly so in a larger supercell, of 96 atoms whose images lie 13.7 Å apart, and corrected them likewise. That changed their energies by +0.02 eV at +2, +0.01 eV at +1, 0.00 eV at 0 and +0.15 eV at −1. HSE06 wasn't run in that cell, and its energies at those charges are given the same changes. A still larger cell might move a level by up to as much again, either way. Any other charge takes the change of the nearest one that was repeated without a trapped carrier. Where its own hole is spread and not trapped, that state takes the change of the one without it.", "As the Fermi level rises through the gap, the defect's charge goes from +2 to 0, then −1. (+2/0) lies 0.33 eV above the valence-band top and 2.07 eV below the conduction-band bottom. It takes more than one electron at once, but there the charge +1 lies 0.01 eV higher, so near that a negative U isn't shown. (0/−1) lies 0.92 eV above the valence-band top and 1.48 eV below the conduction-band bottom.", "Counting from the valence-band top, the study from r²SCAN's energies, in the same gap, has (+2/+1) at 0.32 eV; (+1/0) unsettled at 0.35 eV; (0/−1) at 1.08 eV. That study's energy at a charge of 0 isn't plain r²SCAN's, whose self-interaction tends to spread a carrier. The trapped hole's energy is taken from its orbital, as calculated in the same structure without that carrier.", "At a charge of −1, it has 4 P at 2.91 to 2.97 Å, where Al had 4 P at 2.38 Å, and lies 0.4 Å off the site, and one P atom has moved 0.8 Å away from the defect's site. At a charge of 0, with one unpaired electron and 57% of the atoms' spin on two P, it has 4 P at 2.88 to 3.02 Å, where Al had 4 P at 2.38 Å, and lies 0.7 Å off the site, and 2 P atoms have moved 0.8 to 0.9 Å away from the defect's site. At a charge of +2, with one unpaired electron and 57% of the atoms' spin on one P, it has 4 P at 2.97 to 3.03 Å, 1 In at 3.56 Å and 1 Al at 3.59 Å, where Al had 4 P at 2.38 Å, and lies 0.8 Å off the site, and one P atom has moved 1.2 Å away from the defect's site, and two P have formed a bond of 2.23 Å.", "The defect's own relaxation in HSE06 gained 0.01 eV at +3, 0.02 eV at +2, 0.24 eV at +1, 0.02 eV at 0 and 0.02 eV at −1. With self-interaction taken out, the study in r²SCAN traps a hole 1.08 eV from the valence-band top, at a charge of 0. Methods can differ by half an eV or more on such a carrier, even on one structure.", "At a charge of 0 the defect can capture an electron from the conduction-band bottom, which frees 1.48 eV. The atoms then move, by 5.8 amu^½ Å in mass-weighted distance, and give 0.29 eV to phonons, so the emission peaks at 1.20 eV. Of that relaxation, 0.06 eV is the correction for the cell's size, mostly for the ions' polarisation beyond it. The motion and its forces are only those within the cell. By the forces that set off that motion, the phonons' mean energy is 26 meV. That makes the band 0.20 eV wide at half its height in the cold, and 0.30 eV at 300 K. The two states' parabolas cross 1.3 eV up, which is the classical barrier to capture without light. Any error in HSE06's gap passes into these energies. Stiff modes rule the phonons' mean energy, and far softer ones the atoms' motion, so that Huang–Rhys factor can't be trusted. This hybrid's light, as it's calculated here, wasn't checked against measurement.", "HSE06 often makes so wide a gap too narrow, by a few tenths of an eV or, in the widest, by over 2 eV, so levels may lie further from one edge or both than is given, and one just inside the true gap may be missed.", "The search can miss holes that are trapped on separate anions, and the hybrid was given a further start for them only where its notes say so, on one choice of atoms. So a state with several holes may lie lower than any here, by some tenths of an eV or more, which would move or add levels on the valence band's side."], "on DD-RSH-CAM": ["Our DFT code then relaxed the perfect cell and seven of the defect's structures in DD-RSH-CAM, on the same lattice. The perfect cell's atoms hardly moved. The valence-band top and the gap of 2.55 eV are DD-RSH-CAM's by our DFT code for the crystal's own cell, whose atoms were relaxed likewise, but on a k-mesh and with its symmetry kept. That hardly changed the gap. DD-RSH-CAM's share of exact exchange falls from 100% at short range to 13% at long range, which is the inverse of the crystal's electronic permittivity, and is half way between at 0.4 Å.", "At each structure's end our DFT code searched for a lower electronic state, with the net spin free. The atoms were held in that search, so it can miss a state that is lower only once they have moved. At a charge of +1 the state that counts is that search's, with opposed moments and no net spin, and lies 0.19 eV below the state with no net spin from which the search began, which is part of its gain on relaxing.", "With r²SCAN, VASP also relaxed the states that are stable or nearly so in a larger supercell, of 96 atoms whose images lie 13.7 Å apart, and corrected them likewise. That changed their energies by +0.02 eV at +2, +0.01 eV at +1, 0.00 eV at 0 and +0.15 eV at −1. DD-RSH-CAM wasn't run in that cell, and its energies at those charges are given the same changes. A still larger cell might move a level by up to as much again, either way. Any other charge takes the change of the nearest one that was repeated without a trapped carrier. Where its own hole is spread and not trapped, that state takes the change of the one without it.", "As the Fermi level rises through the gap, the defect's charge goes from +2 to +1, then 0, then −1. (+2/+1) lies 0.42 eV above the valence-band top and 2.13 eV below the conduction-band bottom. (+1/0) lies 0.43 eV above the valence-band top and 2.12 eV below the conduction-band bottom. (0/−1) lies 1.05 eV above the valence-band top and 1.50 eV below the conduction-band bottom.", "Counting from the valence-band top, the study from r²SCAN's energies, in HSE06's gap of 2.4 eV, has (+2/+1) at 0.32 eV; (+1/0) unsettled at 0.35 eV; (0/−1) at 1.08 eV. That study's energy at a charge of 0 isn't plain r²SCAN's, whose self-interaction tends to spread a carrier. The trapped hole's energy is taken from its orbital, as calculated in the same structure without that carrier.", "At a charge of −1, it has 4 P at 2.91 to 2.97 Å, where Al had 4 P at 2.38 Å, and lies 0.4 Å off the site, and one P atom has moved 0.8 Å away from the defect's site. At a charge of 0, with one unpaired electron and 58% of the atoms' spin on two P, it has 4 P at 2.88 to 3.02 Å, where Al had 4 P at 2.38 Å, and lies 0.8 Å off the site, and 2 P atoms have moved 0.8 to 0.9 Å away from the defect's site. At a charge of +1, it has 4 P at 2.90 to 3.02 Å, where Al had 4 P at 2.38 Å, and lies 0.8 Å off the site, and 2 P atoms have moved 0.9 to 1.0 Å away from the defect's site. At a charge of +2, with one unpaired electron and 57% of the atoms' spin on one P, it has 4 P at 2.97 to 3.03 Å, 1 In at 3.55 Å and 1 Al at 3.58 Å, where Al had 4 P at 2.38 Å, and lies 0.8 Å off the site, and one P atom has moved 1.2 Å away from the defect's site, and two P have formed a bond of 2.23 Å.", "The defect's own relaxation in DD-RSH-CAM gained 0.01 eV at +3, 0.02 eV at +2, 0.22 eV at +1, 0.01 eV at 0 and 0.02 eV at −1. With self-interaction taken out, the study in r²SCAN traps a hole 1.08 eV from the valence-band top, at a charge of 0. Methods can differ by half an eV or more on such a carrier, even on one structure.", "At a charge of 0 the defect can capture an electron from the conduction-band bottom, which frees 1.50 eV. The atoms then move, by 5.9 amu^½ Å in mass-weighted distance, and give 0.28 eV to phonons, so the emission peaks at 1.22 eV. Of that relaxation, 0.06 eV is the correction for the cell's size, mostly for the ions' polarisation beyond it. The motion and its forces are only those within the cell. By the forces that set off that motion, the phonons' mean energy is 26 meV. That makes the band 0.20 eV wide at half its height in the cold, and 0.29 eV at 300 K. The two states' parabolas cross 1.3 eV up, which is the classical barrier to capture without light. Any error in DD-RSH-CAM's gap passes into these energies. Stiff modes rule the phonons' mean energy, and far softer ones the atoms' motion, so that Huang–Rhys factor can't be trusted. This hybrid's light, as it's calculated here, wasn't checked against measurement.", "The charge +1 is stable by only 0.01 eV, which is within this method's error, so it may not be stable at all.", "The search can miss holes that are trapped on separate anions, and the hybrid was given a further start for them only where its notes say so, on one choice of atoms. So a state with several holes may lie lower than any here, by some tenths of an eV or more, which would move or add levels on the valence band's side.", "This Ba has no valence electron left to give once the defect's charge is −1, so at +1 the further holes are on the host's atoms."]}, "run_times": ["HSE06 single point, with a search for lower states, in our DFT code, 2 runs (48 atoms): 54 to 60 s each on 8 vCPUs (AMD EPYC, Intel Xeon).", "HSE06 relaxation, with a search for lower states, in our DFT code, 8 runs (48 atoms): 34 to 443 s each on 8 vCPUs (AMD EPYC, Intel Xeon).", "HSE06 band edges of the host in our DFT code, 2 runs (8 atoms): 5 to 9 s each on 16 vCPUs (AMD EPYC).", "HSE06 relaxation of the host's own cell in our DFT code (8 atoms): 13 s on 8 vCPUs (AMD EPYC).", "DD-RSH-CAM single point, with a search for lower states, in our DFT code, 2 runs (48 atoms): 67 to 233 s each on 8 vCPUs (AMD EPYC, Intel Xeon).", "DD-RSH-CAM relaxation, with a search for lower states, in our DFT code, 8 runs (48 atoms): 33 to 1,136 s each on 8 vCPUs (AMD EPYC, Intel Xeon).", "DD-RSH-CAM band edges of the host in our DFT code, 2 runs (8 atoms): 6 to 10 s each on 16 vCPUs (AMD EPYC).", "DD-RSH-CAM relaxation of the host's own cell in our DFT code (8 atoms): 36 s on 8 vCPUs (Intel Xeon).", "HSE06 single point of a reference in our DFT code, 2 runs (1 atoms): 9 to 11 s each on 8 vCPUs (AMD EPYC).", "r²SCAN single point, with a search for lower states, in our DFT code, 5 runs (48 atoms): 22 to 133 s each on 8 vCPUs (AMD EPYC, Intel Xeon).", "r²SCAN single point of a reference in our DFT code, 2 runs (1 atoms): 6 to 7 s each on 8 vCPUs (Intel Xeon)."]}